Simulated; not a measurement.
{"formula": "NiRh3Pt12", "space_group": "P4/mmm", "property": "magnetic ground state among collinear orders", "method": {"name": "r²SCAN", "program": "dft", "known_error": "On metals of V to Ni other than oxides and halides in our tests, it told rightly whether a magnet has a net moment or is an antiferromagnet in 82 of 96, made strong magnets' net moments 14% too large on average, and gave moments to 13 of 22 that have no magnetic order. Its competing phases and elements may have used any of our builds. Put on one zero, their energies agreed within 0.13 meV per atom in nine of ten, but about one magnetic run in fifty ended in another state."}, "notes": ["The moments are spins alone, and a site's is that within a sphere whose radius is about 0.4 of its atom's shortest bond.", "A label such as Rh1 counts that element's sites, in the structure's order.", "The values with spin–orbit coupling rest on a further run, with no atom moved and the spins started along c. All the others leave it out.", "Moments that are too large can reverse the polarisation's sign, as they do in iron.", "In our tests r²SCAN made most magnetic metals' net moments too large, a few by over half. A weak moment can be several times too large, and even a large one may not be real.", "The magnetic orders were compared without spin–orbit coupling, which is strong on Rh, and can change which is lowest."], "caution": "Some of these results are doubtful; see the notes after them.", "values": {"magnetic_order": "ferromagnetic", "kind_of_order_is_decided_in_this_method": true, "net_moment_μB_per_formula_unit": 7.73, "magnetisation_T": 0.38, "site_moments_μB": {"Ni": 1.07, "Rh1": 0.58, "Rh2": 0.92, "Pt1": 0.37, "Pt2": 0.41, "Pt3": 0.36, "Pt4": 0.37, "Pt5": 0.39}, "spin_polarisation_at_fermi_level_percent": -12, "with_spin_orbit": {"sizes_of_spin_moments_μB": {"Ni": 1.01, "Rh": {"from": 0.27, "to": 0.62}, "Pt": 0.23}, "net_spin_moment_μB_per_formula_unit": 5.07}, "without_it_on_the_same_k_points": {"sizes_of_spin_moments_μB": {"Ni": 1.06, "Rh": {"from": 0.29, "to": 0.83}, "Pt": 0.31}, "net_spin_moment_μB_per_formula_unit": 6.49}, "list_of_orders": [{"order": "parallel spins", "energy_meV_per_magnetic_atom": 0}, {"order": "Ni opposed to Rh (spins opposed in all of the Ni–Rh2 pairs at 3.88 Å, none of the Ni–Ni pairs at 3.89 Å and none of the Rh1–Rh1 pairs at 3.89 Å) (0.5 μB on Rh)", "energy_meV_per_magnetic_atom": 23}, {"order": "Ni opposed to Rh (spins opposed in all of the Ni–Rh2 pairs at 3.88 Å, none of the Ni–Ni pairs at 3.89 Å and none of the Rh1–Rh1 pairs at 3.89 Å) (0.5 μB on Rh and 0.3 μB on Pt)", "energy_meV_per_magnetic_atom": 23}]}, "structure": {"cell": {"a": 3.894, "c": 15.606}, "sites": [["Ni", "1a", 0, 0, 0], ["Rh", "1b", 0, 0, 0.5], ["Rh", "2g", 0, 0, 0.2487], ["Pt", "1c", 0.5, 0.5, 0], ["Pt", "1d", 0.5, 0.5, 0.5], ["Pt", "2h", 0.5, 0.5, 0.2477], ["Pt", "4i", 0, 0.5, 0.1219], ["Pt", "4i", 0, 0.5, 0.3742]], "relaxed_in": "r²SCAN", "starting_structure": "a calculated one from the Alexandria database"}, "ground_state": {"method": "r²SCAN", "program": "dft", "energy_above_hull_meV_per_atom": 10}, "notes_on_the_results": {"notes": ["By their coarse meshes of k-points, the list's energies can be several meV off.", "The polarisation is averaged over about 0.1 eV, and is negative since it favours the minority spin.", "This is the lowest state found from 15 collinear starts. The list's distances and energies, per Ni or Rh atom, are from rougher runs with fewer k-points, on the structure relaxed from parallel spins. With the two compared states relaxed and with the full k-points, the best other state lies 33 meV per Ni or Rh atom higher. The list leaves out further states, from +25 up."]}}